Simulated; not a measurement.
{"series": "Binding of L, with a charge of −2, to give Pb(II) with 2 × L, at a net charge of −2", "what_changes": "the ligand L", "about": "These values are gathered from the members' own records, and the series may have further members that aren't given here. A pair of members is compared in the methods that have both. The methods disagree on it if two put it in opposite orders, each by more than any stated margin, and it's otherwise too close to tell if one is within that margin. Signs are counted likewise. A percentage is null where the mean size is within the margin. Agreement between methods doesn't show that they're right.", "quantities": [{"quantity": "log₁₀ K of binding, with 12 outer waters", "methods_and_checks": ["Single points in def2-TZVPD and SMD water, with any CCSD(T) in a local approximation (DLPNO) and near its basis limit, on B3LYP-D4's structures and vibrations of the lowest forms that a learned potential proposed, at 25 °C. Any CCSD(T) has ωB97M-V's outer waters. All methods share their arrangements, which scatter by about 6 kJ/mol a solute, so small differences between members may be chance. Against 553 binding constants that were measured, or follow from measured constants, ωB97M-V's values with 12 outer waters were 2.5 powers of ten off on average (50% of their mean size), with a mean error of +1.8. The other methods' average misses were: PBE0-D3(BJ) 3.3, r²SCAN-D4 2.9, CCSD(T) 2.5 (on 131). Between like-charged cases that differ only in the ion or the ligand, the 2741 changes were off by 67% of their measured mean size, and 92% of the 1754 of a power of ten or more had the right sign. Within one oxidation state, the 2708 changes were off by 67% of their measured mean size, and 92% of the 1736 of a power of ten or more had the right sign. The check of ωB97M-V, whose marks were 2 powers of ten, 50% and 85%, was missed."], "members": [{"member": "catecholate, as C₆H₄O₂²⁻", "note": "[Pb(C₆H₄O₂)(H₂O)₂] + C₆H₄O₂²⁻ ⇌ [Pb(C₆H₄O₂)₂]²⁻ + 2 H₂O.", "ωB97M-V": 8.0, "PBE0-D3(BJ)": 6.5, "r²SCAN-D4": 6.1}, {"member": "malonate, as C₃H₂O₄²⁻", "note": "[Pb(C₃H₂O₄)(H₂O)₃] + C₃H₂O₄²⁻ ⇌ [Pb(C₃H₂O₄)₂(H₂O)]²⁻ + 2 H₂O.", "ωB97M-V": 0.6, "PBE0-D3(BJ)": -0.1, "r²SCAN-D4": -1.1, "CCSD(T)": 2.4}, {"member": "oxalate, as C₂O₄²⁻", "note": "[Pb(C₂O₄)(H₂O)₃] + C₂O₄²⁻ ⇌ [Pb(C₂O₄)₂(H₂O)]²⁻ + 2 H₂O.", "ωB97M-V": 1.8, "PBE0-D3(BJ)": 1.9, "r²SCAN-D4": 1.2}, {"member": "sulfate, as SO₄²⁻", "note": "[Pb(SO₄)(H₂O)₃] + SO₄²⁻ + H₂O ⇌ [Pb(SO₄)₂(H₂O)₄]²⁻.", "ωB97M-V": 2.8, "PBE0-D3(BJ)": 2.7, "r²SCAN-D4": 2.5}], "agreement": {"margin": 0.5, "all methods": {"on_each_member's_sign": {"agree": 3, "disagree": 1}, "on_each_pair's_order": {"agree": 6, "disagree": 0}}, "PBE0-D3(BJ) against ωB97M-V": {"on_each_member's_sign": {"agree": 3, "disagree": 0, "too_close_to_tell": 1}, "on_each_pair's_order": {"agree": 6, "disagree": 0}, "mean_difference": -0.55, "mean_absolute_difference_as_percent_of_the_mean_size": 18.2, "mean_absolute_difference_in_changes_between_members_as_percent_of_their_mean_size": 23.3}, "r²SCAN-D4 against ωB97M-V": {"on_each_member's_sign": {"agree": 3, "disagree": 1}, "on_each_pair's_order": {"agree": 6, "disagree": 0}, "mean_difference": -1.12, "mean_absolute_difference_as_percent_of_the_mean_size": 34.1, "mean_absolute_difference_in_changes_between_members_as_percent_of_their_mean_size": 25.4}}}, {"quantity": "log₁₀ K of binding, with no outer waters", "methods_and_checks": ["Single points in def2-TZVPD and SMD water, with any CCSD(T) in a local approximation (DLPNO) and near its basis limit, on B3LYP-D4's structures and vibrations of the lowest forms that a learned potential proposed, at 25 °C. Each species' form was chosen by ωB97M-V, allowing for outer waters, and so needn't be its lowest without them, or in another method. Against 553 binding constants that were measured, or follow from measured constants, ωB97M-V's values with no outer waters were 9.3 powers of ten off on average (185% of their mean size), with a mean error of +9.3. The other methods' average misses were: PBE0-D3(BJ) 10.0, r²SCAN-D4 10.1, LC-ωPBE-D3(BJ) 10.4, CCSD(T) 9.1 (on 188). Between like-charged cases that differ only in the ion or the ligand, the 2741 changes were off by 121% of their measured mean size, and 93% of the 1754 of a power of ten or more had the right sign. Within one oxidation state, the 2708 changes were off by 120% of their measured mean size, and 93% of the 1736 of a power of ten or more had the right sign. The check of ωB97M-V, whose marks were 2 powers of ten, 50% and 85%, was missed."], "members": [{"member": "catecholate, as C₆H₄O₂²⁻", "note": "[Pb(C₆H₄O₂)(H₂O)₂] + C₆H₄O₂²⁻ ⇌ [Pb(C₆H₄O₂)₂]²⁻ + 2 H₂O.", "ωB97M-V": 14.3, "PBE0-D3(BJ)": 13.7, "r²SCAN-D4": 14.8, "LC-ωPBE-D3(BJ)": 14.1}, {"member": "malonate, as C₃H₂O₄²⁻", "note": "[Pb(C₃H₂O₄)(H₂O)₃] + C₃H₂O₄²⁻ ⇌ [Pb(C₃H₂O₄)₂(H₂O)]²⁻ + 2 H₂O.", "ωB97M-V": 7.7, "PBE0-D3(BJ)": 7.3, "r²SCAN-D4": 7.7, "LC-ωPBE-D3(BJ)": 8.2, "CCSD(T)": 9.6}, {"member": "oxalate, as C₂O₄²⁻", "note": "[Pb(C₂O₄)(H₂O)₂] + C₂O₄²⁻ ⇌ [Pb(C₂O₄)₂]²⁻ + 2 H₂O.", "ωB97M-V": 8.4, "PBE0-D3(BJ)": 8.0, "r²SCAN-D4": 8.5, "LC-ωPBE-D3(BJ)": 8.7, "CCSD(T)": 8.8}, {"member": "sulfate, as SO₄²⁻", "note": "[Pb(SO₄)(H₂O)₃] + SO₄²⁻ ⇌ [Pb(SO₄)₂(H₂O)₃]²⁻.", "ωB97M-V": 4.3, "PBE0-D3(BJ)": 5.7, "r²SCAN-D4": 6.1, "LC-ωPBE-D3(BJ)": 4.3, "CCSD(T)": 5.0}], "agreement": {"margin": 0.5, "all methods": {"on_each_member's_sign": {"agree": 4, "disagree": 0}, "on_each_pair's_order": {"agree": 5, "disagree": 1}}, "PBE0-D3(BJ) against ωB97M-V": {"on_each_member's_sign": {"agree": 4, "disagree": 0}, "on_each_pair's_order": {"agree": 6, "disagree": 0}, "mean_difference": 0.0, "mean_absolute_difference_as_percent_of_the_mean_size": 8.1, "mean_absolute_difference_in_changes_between_members_as_percent_of_their_mean_size": 19.5}, "r²SCAN-D4 against ωB97M-V": {"on_each_member's_sign": {"agree": 4, "disagree": 0}, "on_each_pair's_order": {"agree": 6, "disagree": 0}, "mean_difference": 0.6, "mean_absolute_difference_as_percent_of_the_mean_size": 6.9, "mean_absolute_difference_in_changes_between_members_as_percent_of_their_mean_size": 18.9}, "LC-ωPBE-D3(BJ) against ωB97M-V": {"on_each_member's_sign": {"agree": 4, "disagree": 0}, "on_each_pair's_order": {"agree": 5, "disagree": 0, "too_close_to_tell": 1}, "mean_difference": 0.15, "mean_absolute_difference_as_percent_of_the_mean_size": 2.9, "mean_absolute_difference_in_changes_between_members_as_percent_of_their_mean_size": 7.8}, "CCSD(T) against ωB97M-V": {"on_each_member's_sign": {"agree": 3, "disagree": 0}, "on_each_pair's_order": {"agree": 2, "disagree": 1}, "mean_difference": 1.0, "mean_absolute_difference_as_percent_of_the_mean_size": 14.7, "mean_absolute_difference_in_changes_between_members_as_percent_of_their_mean_size": 36.6}}}, {"quantity": "the product's shortest bond from the centre to that ligand, in Å", "methods_and_checks": ["B3LYP-D4 in C-PCM water, with no outer waters. Each species' form was chosen by ωB97M-V, allowing for outer waters, and so needn't be its lowest without them, or in another method."], "members": [{"member": "catecholate, as C₆H₄O₂²⁻", "note": "In [Pb(C₆H₄O₂)₂]²⁻.", "B3LYP-D4": 2.331}, {"member": "malonate, as C₃H₂O₄²⁻", "note": "In [Pb(C₃H₂O₄)₂(H₂O)]²⁻.", "B3LYP-D4": 2.379}, {"member": "oxalate, as C₂O₄²⁻", "note": "In [Pb(C₂O₄)₂]²⁻.", "B3LYP-D4": 2.386}, {"member": "sulfate, as SO₄²⁻", "note": "In [Pb(SO₄)₂(H₂O)₃]²⁻.", "B3LYP-D4": 2.502}]}]}